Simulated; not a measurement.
{"material": "Al0.67Sc0.33N with B on 16.7% of the cation sites, as a (0001) film at +3% biaxial strain", "wanted": "its permittivity, stiffness and piezoelectric constants", "series": ["Wurtzites with 8 B on cation sites, in a cell of 48 formula units, as a film at +3% strain: the host changes", "Al0.67Sc0.33N with n B on cation sites, in a cell of 48 formula units, as a film at +3% strain: the number n changes", "Al0.67Sc0.33N with 8 B on cation sites, in a cell of 48 formula units, as a film: the strain changes", "Al0.67Sc0.33N with 8 X on cation sites, in a cell of 48 formula units, as a film at +3% strain: the element X changes"], "method": "Plane-wave PAW DFT in our DFT code, at 0 K, in a neutral periodic cell of 48 formula units, Al24Sc16B8N48, with a smooth cutoff centred at 570 eV (510 in HSE06). Structures were searched with the learned potential PET-MAD, and relaxed on the forces of r²SCAN+rVV10. The cations are in one fixed quasi-random arrangement. The film is a bulk cell with no surfaces, whose plane is held at this strain from the same composition's stress-free wurtzite phase (positive is tensile). Its height is free. Values in r²SCAN, PBEsol and LDA are each relaxed again in that functional, on its own lattice. Gaps are between the last filled and the first empty level on four k-points that include Γ, after a search for lower electronic states, and HSE06's are on the r²SCAN+rVV10 structures. Optical permittivities and Born charges are by perturbation theory, on k-points that our DFT code refines. The ions' harmonic response, the stiffness and the Berry phases are by finite differences on the k-point (¼, ¼, ¼).", "definitions": "Permittivities are relative and at fixed strain, stiffnesses are at fixed field, and piezoelectric constants are the proper ones. All are those of one domain, with no part from moving walls, hopping defects or a change of phase. Axis 3 is c, from a cation to the anion that it bonds along c, and the tensors are averaged about it. d33f = e33/C33 and e31f = e31 − e33·C13/C33 are a clamped film's, kt² = e33²/(e33² + ε₀·ε33·C33), and the sound speed is the longitudinal one at open circuit. Stiffnesses are the slopes of the stress in the strained state, and C13 is that of σ3. The effective polar frequency is that at which one vibration with all the Born charges' strength would give the ions' part of the permittivity. The shifts are means along axis 3, for a field or a strain along it, and linearity is tested only there. Coordinations are Hoppe's effective ones.", "known_errors": ["Mean errors of r²SCAN+rVV10 against measurements at room temperature, with marks that were set beforehand: undoped wurtzites' stiffness, 5% on 15 values (mark 10%); undoped wurtzites' piezoelectric constants, 17% on 6 values (mark 20%); undoped wurtzites' static permittivity, 8% on 5 values (mark 15%); AlScN's stiffness, 5% on 14 values (mark 10%) and 8% on 6 changes with doping (mark 50%); AlScN's piezoelectric constants e, 10% on 11 values (mark 20%) and 22% on 2 changes with doping (mark 50%); AlScN's piezoelectric constants d, 13% on 7 values (mark 30%); d33 in wurtzite alloys other than AlScN, 57% on 4 values (mark 30%), which misses; their gain in d33, 37% on 6 changes with doping (mark 50%); AlN alloys' coupling, 36% on 7 values (mark 30%) and 65% on 2 changes with doping (mark 50%), which misses; AlN alloys' sound speed, 6% on 5 values (mark 7%) and 20% on 3 changes with doping (mark 50%); AlN alloys' static permittivity, 19% on 8 values (mark 20%); wurtzites' optical permittivity, 12% on 11 values (mark 10%) and 37% on 5 changes with doping (mark 50%), which misses.", "For AlN and its alloys alone, the sizes were off by these amounts: static permittivity −35 to +15% (9 values); constants e −13 to +24% (14 values); constants d −22 to +28% (9 values); coupling −4 to +94% (7 values); stiffness −16 to +14% (19 values); optical permittivity −6 to −3% (3 values).", "Most alloys' measured values are films' or resonators', and laboratories differ by up to about half, so that error may not all be the method's. Strained films, GaN's piezoelectric constants and hosts other than AlN, GaN and ZnO weren't checked against measurements.", "Against denser k-meshes, in three alloys, the semilocal permittivities, stiffnesses and e33 moved by 0.2% at most, and the shears' e by under 2%.", "In 8 polar cells VASP, along our DFT code's patterns of shifts, differed on average by 12.6% in the ions' part of ε33, 1.2% in e33 and 0.3% in C33.", "In 12 nitride alloys, the standard deviation between two or three quasi-random arrangements was 0 to 8% in e33, 1 to 12% in d33f and 0 to 5% in ε33."], "phases": {"wurtzite": {"static_permittivity_33": {"r²SCAN+rVV10": 18.56, "r²SCAN": 18.61, "PBEsol": 20.83, "LDA": 20.31}, "static_permittivity_11": {"r²SCAN+rVV10": 11.49, "r²SCAN": 11.54, "PBEsol": 12.2, "LDA": 11.97}, "optical_permittivity_33": {"r²SCAN+rVV10": 5.5, "r²SCAN": 5.46, "PBEsol": 6.13, "LDA": 6.11}, "optical_permittivity_11": {"r²SCAN+rVV10": 5.3, "r²SCAN": 5.27, "PBEsol": 5.82, "LDA": 5.8}, "e33_C_per_m2": {"r²SCAN+rVV10": 3.09, "r²SCAN": 3.03, "PBEsol": 3.19, "LDA": 3.18}, "e31_C_per_m2": {"r²SCAN+rVV10": -0.43, "r²SCAN": -0.41, "PBEsol": -0.46, "LDA": -0.47}, "e15_C_per_m2": {"r²SCAN+rVV10": -0.17, "r²SCAN": -0.16, "PBEsol": -0.18, "LDA": -0.18}, "d33f_pm_per_V": {"r²SCAN+rVV10": 19.26, "r²SCAN": 19.08, "PBEsol": 21.34, "LDA": 20.17}, "e31f_C_per_m2": {"r²SCAN+rVV10": -2.69, "r²SCAN": -2.59, "PBEsol": -2.94, "LDA": -2.96}, "thickness_coupling_kt2_percent": {"r²SCAN+rVV10": 26.6, "r²SCAN": 25.9, "PBEsol": 26.9, "LDA": 26.3}, "C33_GPa": {"r²SCAN+rVV10": 161, "r²SCAN": 159, "PBEsol": 149, "LDA": 158}, "C11_GPa": {"r²SCAN+rVV10": 242, "r²SCAN": 241, "PBEsol": 230, "LDA": 241}, "C12_GPa": {"r²SCAN+rVV10": 119, "r²SCAN": 114, "PBEsol": 118, "LDA": 126}, "C13_GPa": {"r²SCAN+rVV10": 117, "r²SCAN": 114, "PBEsol": 116, "LDA": 123}, "C44_GPa": {"r²SCAN+rVV10": 111, "r²SCAN": 109, "PBEsol": 106, "LDA": 111}, "sound_speed_along_c_km_per_s": {"r²SCAN+rVV10": 8.14, "r²SCAN": 8.08, "PBEsol": 7.85, "LDA": 7.93}, "gap_eV": {"r²SCAN+rVV10": 2.28, "r²SCAN": 2.29, "PBEsol": 1.89, "LDA": 1.83, "HSE06": 3.14}, "lattice_constants_A": {"r²SCAN+rVV10": [3.315, 4.684], "r²SCAN": [3.317, 4.708], "PBEsol": [3.319, 4.643], "LDA": [3.295, 4.586]}, "what_explains_them_in_r²SCAN+rVV10": {"c_over_a": 1.413, "mean_u": 0.4206, "least_and_most_buckling_of_a_column_A": [-0.08, 0.73], "volume_per_cation_site_A3": 22.28, "density_g_per_cm3": 3.3, "by_element": {"Al": {"coordination": 3.9, "bond_A": 1.913, "bader_charge_e": 2.49, "born_charge_11_33_e": [2.66, 2.86], "shift_against_N_pm_per_MV_per_cm": 0.42, "shift_against_N_pm_per_percent_of_strain": 1.68}, "Sc": {"coordination": 4.3, "bond_A": 2.127, "bader_charge_e": 1.9, "born_charge_11_33_e": [3.15, 3.54], "shift_against_N_pm_per_MV_per_cm": 0.73, "shift_against_N_pm_per_percent_of_strain": 1.83}, "B": {"coordination": 2.9, "bond_A": 1.507, "bader_charge_e": 2.25, "born_charge_11_33_e": [2.43, 2.32], "shift_against_N_pm_per_MV_per_cm": 0.28, "shift_against_N_pm_per_percent_of_strain": 0.19}, "N": {"coordination": 2.7, "bond_A": 1.775, "bader_charge_e": -2.26, "born_charge_11_33_e": [-2.78, -2.99]}}, "mean_stress_in_the_plane_GPa": 5.5, "effective_polar_frequency_11_33_per_cm": [562, 411], "ions'_part_of_the_permittivity_33": {"linear": 13.06, "between fields of ±1 MV/cm": 13.01}, "with_the_ions_clamped": {"e33_C_per_m2": -0.29, "C33_GPa": 370}, "ions'_part_of_e33_C_per_m2": {"linear": 3.38, "between strains of ±0.5%": 3.39}}}}, "changes": {"from": "Al0.67Sc0.33N with B on 16.7% of the cation sites, as a (0001) film at 0% biaxial strain", "the wurtzite phase's static permittivity along c": {"r²SCAN+rVV10": 2.05, "r²SCAN": 2.06, "PBEsol": 2.79, "LDA": 2.57, "methods_agree_on_the_sign": "yes"}, "the wurtzite phase's e33, in C/m²": {"r²SCAN+rVV10": 0.59, "r²SCAN": 0.65, "PBEsol": 0.48, "LDA": 0.3, "methods_agree_on_the_sign": "yes"}, "the wurtzite phase's d33 with its plane clamped, in pm/V": {"r²SCAN+rVV10": 7.08, "r²SCAN": 7.58, "PBEsol": 6.55, "LDA": 4.76, "methods_agree_on_the_sign": "yes"}, "the wurtzite phase's thickness coupling kt², in %": {"r²SCAN+rVV10": 9.4, "r²SCAN": 10.2, "PBEsol": 6.8, "LDA": 4.2, "methods_agree_on_the_sign": "yes"}, "the wurtzite phase's C33, in GPa": {"r²SCAN+rVV10": -44, "r²SCAN": -48, "PBEsol": -34, "LDA": -29, "methods_agree_on_the_sign": "yes"}}, "r²SCAN+rVV10_structure_of_the_wurtzite_phase": {"cell_A": [[9.944, 0.0, 0.0], [0.0, 11.482, 0.0], [0.0, 0.0, 9.368]], "fractional_positions": {"Al": "0.0027 0.0096 0.0033; 0.1771 0.2435 0.0099; 0.0089 0.1699 0.2602; 0.9960 0.0222 0.5094; 0.0000 0.1830 0.7534; 0.1571 0.9257 0.2555; 0.9830 0.4939 0.5169; 0.0078 0.6585 0.7290; 0.1647 0.9266 0.7536; 0.3434 0.1697 0.2738; 0.5109 0.4118 0.2570; 0.5225 0.2511 0.5040; 0.3359 0.4983 0.0173; 0.4967 0.7479 0.0082; 0.5276 0.9179 0.2670; 0.5240 0.7405 0.5190; 0.5079 0.9104 0.7474; 0.8433 0.2353 0.9992; 0.6809 0.1633 0.2703; 0.8356 0.2658 0.5037; 0.6798 0.1622 0.7264; 0.8433 0.9221 0.2747; 0.6901 0.4862 0.5182; 0.8436 0.9238 0.7327", "Sc": "0.1518 0.4172 0.2260; 0.0071 0.4864 0.9382; 0.1526 0.7536 0.9925; 0.1304 0.7565 0.4853; 0.3428 0.0039 0.9941; 0.5145 0.2564 0.9822; 0.3483 0.9904 0.4869; 0.3281 0.1771 0.7117; 0.5138 0.4245 0.7345; 0.3374 0.6764 0.2483; 0.3266 0.4855 0.4759; 0.3228 0.6592 0.7347; 0.6813 0.9959 0.9934; 0.8299 0.4258 0.2064; 0.8316 0.7460 0.9735; 0.6952 0.6709 0.2641", "B": "0.1034 0.2852 0.5232; 0.1698 0.4196 0.7039; 0.9930 0.6822 0.2148; 0.6855 0.9550 0.5338; 0.7956 0.3779 0.7863; 0.6069 0.5298 0.0157; 0.8023 0.6885 0.5762; 0.6469 0.6969 0.7885", "N": "0.9978 0.0081 0.2112; 0.1774 0.2286 0.2083; 0.0089 0.1904 0.4658; 0.1298 0.3980 0.4494; 0.0078 0.0175 0.7057; 0.1417 0.2843 0.6767; 0.0127 0.1700 0.9516; 0.1834 0.4069 0.9976; 0.9875 0.5532 0.1994; 0.1323 0.7501 0.2320; 0.9428 0.6596 0.5386; 0.1454 0.9308 0.4559; 0.0509 0.4956 0.7112; 0.1556 0.7645 0.7155; 0.9948 0.6629 0.9227; 0.1603 0.9299 0.9602; 0.3476 0.9920 0.2357; 0.5118 0.2483 0.2138; 0.3637 0.1671 0.4740; 0.5229 0.4176 0.4644; 0.3403 0.9854 0.7133; 0.5188 0.2487 0.7131; 0.3325 0.1758 0.9390; 0.5061 0.4474 0.9597; 0.3440 0.4938 0.2330; 0.5202 0.7611 0.2099; 0.3436 0.6776 0.4802; 0.5544 0.9027 0.4731; 0.3055 0.4727 0.6974; 0.5209 0.7370 0.7213; 0.3345 0.6623 0.9836; 0.5106 0.9002 0.9469; 0.6814 0.0008 0.2139; 0.8436 0.2386 0.1998; 0.6834 0.1829 0.4669; 0.8370 0.4194 0.4344; 0.6721 0.9922 0.6898; 0.8369 0.2618 0.7089; 0.6859 0.1627 0.9336; 0.8335 0.3895 0.9401; 0.6451 0.5105 0.1679; 0.8702 0.7606 0.2048; 0.6850 0.6524 0.4860; 0.8246 0.9425 0.4785; 0.7127 0.4603 0.7100; 0.7807 0.7378 0.7243; 0.6414 0.6486 0.9425; 0.8585 0.9202 0.9329"}}, "run_times": ["one phase's search with PET-MAD, and its r²SCAN+rVV10 relaxations in our DFT code, 2 runs (96 atoms): 191 to 359 s each on 8 vCPUs (AMD EPYC).", "one phase's r²SCAN+rVV10 relaxations in our DFT code as a clamped film, with starts and steps from PET-MAD (96 atoms): 133 s on 8 vCPUs (AMD EPYC).", "r²SCAN+rVV10 relaxations and responses to fields and strains, for 1 phase, in our DFT code (96 atoms): 942 s on 16 vCPUs (AMD EPYC).", "the phases relaxed again in r²SCAN, in our DFT code, with steps from PET-MAD (96 atoms): 74 s on 8 vCPUs (AMD EPYC).", "r²SCAN relaxations and responses to fields and strains, for 1 phase, in our DFT code (96 atoms): 465 s on 16 vCPUs (AMD EPYC).", "the phases relaxed again in PBEsol, in our DFT code, with steps from PET-MAD (96 atoms): 66 s on 8 vCPUs (AMD EPYC).", "PBEsol relaxations and responses to fields and strains, for 1 phase, in our DFT code (96 atoms): 658 s on 16 vCPUs (AMD EPYC).", "the phases relaxed again in LDA, in our DFT code, with steps from PET-MAD (96 atoms): 76 s on 8 vCPUs (Intel Xeon).", "LDA relaxations and responses to fields and strains, for 1 phase, in our DFT code (96 atoms): 334 s on 16 vCPUs (AMD EPYC).", "HSE06 single points in our DFT code, with a search for lower electronic states (96 atoms): 13 s on one H200."]}